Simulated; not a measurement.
{"formula": "Nd2Cu(SO4)2(TeO3)2", "space_group": "P-1", "property": "magnetic ground state among collinear orders", "method": {"name": "r²SCAN", "program": "our DFT code", "known_error": "On insulators without a U in our tests, it told rightly whether a magnet has a net moment or is an antiferromagnet in 124 of 135, missed measured ordered moments by 0.4 μB on average, and gave an order to 9 of 22 that really have none. Its competing phases and elements may have used one too. Put on one zero, their energies agreed within 0.13 meV per atom in nine of ten, but about one magnetic run in fifty ended in another state."}, "notes": ["The moments are spins alone, and a site's is that within a sphere whose radius is about 0.4 of its atom's shortest bond.", "A label such as O4 counts that element's sites, in the structure's order.", "The values with spin–orbit coupling rest on a further run, with no atom moved and the spins started along c. All the others leave it out. That run, and the one without it on the same k-points, are VASP's in r²SCAN, since our DFT code can't add it with our PAW files that hold 4f electrons in the core. VASP's hold them there too.", "Nd is calculated as trivalent, with its 4f electrons held in the core, so their moment and levels are left out. Its PAW file is pslibrary's, regenerated with an added f projector that was set by agreement with VASP.", "The ground state's values with spin–orbit coupling are our DFT code's without it, plus the changes that VASP finds in r²SCAN, since our DFT code can't add it with our PAW files that hold 4f electrons in the core."], "caution": "Some of these results are doubtful; see the notes after them.", "values": {"magnetic_order_without_4f_moments": "antiferromagnetic", "kind_of_order_is_decided_in_this_method": true, "net_moment_without_4f_moments_μB_per_formula_unit": 0.0, "site_moments_without_4f_moments_μB": {"Cu": [0.69, -0.69], "O4": [0.07, -0.07], "O6": [0.06, -0.06]}, "with_spin_orbit": {"sizes_of_spin_moments_without_4f_moments_μB": {"Cu": 0.69}}, "without_it_on_the_same_k_points": {"sizes_of_spin_moments_without_4f_moments_μB": {"Cu": 0.69}}, "list_of_orders": [{"order": "the ground state's order (spins opposed in all of the Cu–Cu pairs at 5.23 Å, all at 8.03 Å and all at 8.33 Å)", "energy_meV_per_magnetic_atom": -3.1}, {"order": "spins opposed in all of the Cu–Cu pairs at 5.23 Å, none at 8.03 Å and none at 8.33 Å", "energy_meV_per_magnetic_atom": -3.1}, {"order": "spins opposed in all of the Cu–Cu pairs at 5.23 Å, all at 8.03 Å and none at 8.33 Å", "energy_meV_per_magnetic_atom": -3.1}, {"order": "spins opposed in all of the Cu–Cu pairs at 5.23 Å, none at 8.03 Å and all at 8.33 Å", "energy_meV_per_magnetic_atom": -3.1}, {"order": "parallel spins", "energy_meV_per_magnetic_atom": 0}]}, "structure": {"cell": {"a": 5.232, "b": 8.027, "c": 8.329, "alpha": 62.01, "beta": 74.24, "gamma": 85.66}, "sites": [["Nd", "2i", 0.0685, 0.2489, 0.5198], ["Cu", "1a", 0, 0, 0], ["Te", "2i", 0.4912, 0.7333, 0.1467], ["S", "2i", 0.2532, 0.7444, 0.7562], ["O", "2i", 0.1339, 0.7461, 0.9353], ["O", "2i", 0.1488, 0.5838, 0.7466], ["O", "2i", 0.1799, 0.9163, 0.5977], ["O", "2i", 0.2547, 0.9279, 0.1496], ["O", "2i", 0.2649, 0.5641, 0.3815], ["O", "2i", 0.2706, 0.1842, 0.7669], ["O", "2i", 0.4553, 0.2594, 0.2777]], "relaxed_in": "r²SCAN", "starting_structure": "a measured one from the Crystallography Open Database"}, "ground_state": {"method": "r²SCAN", "program": "our DFT code", "energy_above_hull_meV_per_atom": 0}, "notes_on_the_results": {"notes": ["By their coarse meshes of k-points, the list's energies can be several meV off.", "Spins are opposed in all of the Cu–Cu pairs at 5.23 Å. The spins form alternating (111) layers, 4.5 Å apart.", "This is the lowest state found from nine collinear starts. The list's distances and energies, per Cu, are from rougher runs with fewer k-points, on the structure relaxed from parallel spins. With the full k-points, and relaxed only where that promised a gain, this state lies 3.1 meV per Cu below parallel spins. Relaxing this order promised next to no gain, so its structure is the one to which the parallel start relaxed. The list leaves out further states, from 0.0 up.", "Without a U, the gap in r²SCAN of a compound with moments on an open d shell can be several times too narrow."]}}